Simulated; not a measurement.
{"formula": "SrRh2GeAs", "space_group": "I4mm", "property": "Bader charges", "method": {"name": "r²SCAN, with Bader's analysis of the density", "program": "our DFT code", "known_error": "In our tests on over 100 crystals, our DFT code's and VASP's mean charges of an element differed by 0.01 e in the median, and by about 0.3 e at most, in perchlorates, where our DFT code's match a calculation with all the electrons."}, "notes": ["A Bader charge is not an oxidation state: in a salt it's usually smaller, and in an alloy it also counts how the atoms share the space.", "Our own script averages the atoms' charges, and gives any maximum of the density on a bond between two like atoms of a non-metal or metalloid to those atoms.", "Electrons between the atoms, as in an electride, count as an atom's unless the density has a maximum there."], "structure": {"cell": {"a": 4.159, "c": 11.083}, "sites": [["Sr", "2a", 0, 0, 0], ["Rh", "4b", 0, 0.5, 0.2478], ["Ge", "2a", 0, 0, 0.3634], ["As", "2a", 0, 0, 0.628]], "relaxed_in": "r²SCAN", "starting_structure": "a calculated one from the Open Quantum Materials Database"}, "values": {"mean_charges_e": {"Sr": 1.41, "Rh": -0.47, "Ge": -0.02, "As": -0.46}, "mean_basin_volumes_Å3": {"Sr": 18.0, "Rh": 19.1, "Ge": 18.7, "As": 21.0}}, "ground_state": {"method": "r²SCAN", "program": "our DFT code", "energy_above_hull_meV_per_atom": 4, "magnetic_order": "none"}, "run_times": {"this_property": ["Our DFT code, r²SCAN single point with Bader charges (5 atoms, 864 k-points): 21 s on 4 vCPUs (AMD EPYC)."]}}